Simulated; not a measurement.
{"formula": "Ag2CdSiS4", "space_group": "Pmn2_1", "property": "point defect", "of": {"defect": "interstitial H"}, "method": {"name": "HSE06 supercell at one k-point, with the atoms held where r²SCAN left them after a search in PBEsol, and corrected for its size", "program": "VASP 6.6.1, with our DFT code for the band gap and the permittivities, and pydefect 0.10.1 for the correction", "known_error": "Hydrogen's levels were 0.09 eV from measured ones on average in eight semiconductors."}, "notes": ["Charges from +1 to −1 were calculated, in a supercell of 48 atoms whose images lie 9.7 Å apart. There, at one mean-value k-point, away from Γ, VASP relaxed twelve defect structures with PBEsol, and then, with r²SCAN, the best at each charge that the defect held. A relaxation stops, often at its first step in the second functional, once it is predicted to gain under 4 meV more in the first or 8 meV in the second, and that gain is counted. One that runs out of steps may have up to 50 meV left. The size correction (after Kumagai and Oba) uses a static permittivity of 8.1 to 9.3 by axis.", "Only its likeliest places were calculated, so a lower one may have been missed. Only the nearest neighbours are listed, so longer bonds may be left out.", "The remaining notes are on the crystal's structure and ground state.", "r²SCAN puts Cu's and Ag's filled d levels too high, so such a compound's gap is typically 0.6 to 1.1 eV too narrow, and can close."], "structure": {"cell": {"a": 7.649, "b": 7.043, "c": 6.607}, "sites": [["Ag", "4b", 0.2397, 0.1732, 0], ["Cd", "2a", 0, 0.3631, 0.4813], ["Si", "2a", 0, 0.6766, 0.9833], ["S", "2a", 0, 0.3945, 0.8677], ["S", "2a", 0, 0.6814, 0.3056], ["S", "4b", 0.2263, 0.828, 0.8799]], "relaxed_in": "r²SCAN", "starting_structure": "a calculated one from the Materials Cloud three-dimensional crystals database, as copied in the data set Massive Atomic Diversity"}, "values": {"host_band_gap_eV": 2.2, "stable_charges": [1, -1], "transition_levels": [{"charges": "+1/-1", "above_valence_band_eV": 1.63, "below_conduction_band_eV": 0.58}]}, "ground_state": {"method": "r²SCAN", "program": "our DFT code", "energy_above_hull_meV_per_atom": 0, "magnetic_order": "none"}, "notes_on_the_results": {"notes": ["VASP then ran HSE06 on three of the defect's structures and on the perfect cell, with the atoms held. Those are the states that were stable in r²SCAN or might become so, and the hybrid hasn't tested any other charge. The valence-band top is the perfect cell's highest level, moved by r²SCAN's step from its k-point to the true top, and the gap of 2.2 eV is HSE06's by our DFT code.", "As the Fermi level rises through the gap, the defect's charge goes from +1 to −1. (+1/−1) lies 1.63 eV above the valence-band top and 0.58 eV below the conduction-band bottom. It takes more than one electron at once (negative U), and there the charge 0 lies 0.54 eV higher by a hydrogen-like estimate.", "Counting from the valence-band top, the study from r²SCAN's energies, in the same gap, has (+1/−1) at 1.52 eV.", "At a charge of +1, it has 1 S at 1.35 Å, and one Ag atom has moved 0.9 Å away from it. At a charge of −1, it has 1 Si at 1.50 Å."]}, "run_times": {"this_property": ["Our DFT code, r²SCAN single point (16 atoms, 36 k-points): 16 s on 4 vCPUs (AMD EPYC).", "Our DFT code, HSE06 single point (16 atoms, 36 k-points): 73 s on 16 vCPUs (AMD EPYC).", "Our DFT code, r²SCAN single point with band energies (16 atoms, 54 k-points, bands at 4 k-points): 20 s on 4 vCPUs (AMD EPYC).", "Our DFT code, r²SCAN DFPT Γ-point phonons, permittivity and Born charges with their ground state (16 atoms, 48 k-points, further k-points of its own for the field's response): 98 s on 16 vCPUs (AMD EPYC).", "pydefect, finite-size charge corrections, 17 runs: 2 to 3 s each on 4 vCPUs, summing to 36 s.", "Its runs, timed or not, include those on the perfect crystal, and the semilocal search for the defect's structures."]}}